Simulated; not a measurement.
{"formula": "Cs3PSe4", "space_group": "Pnma", "property": "relaxed structure and formation energy", "method": {"name": "r²SCAN+rVV10", "program": "dft"}, "notes": ["A learned potential took the relaxation's first steps, and DFT finished it. No distortion of lower symmetry was looked for, except any that an order of spins or orbitals brings, so the crystal may be unstable against one.", "The hull is built from a list of measured and predicted phases of these elements, in the same method. Most of those were relaxed by a learned potential and then loosely by DFT, which in a few left the potential's cell as it was.", "A label such as Cs1 counts that element's sites, in the structure's order.", "The formation energy is relative to bcc Cs, black P (measured enthalpies usually start from red P or else from white P, which lies higher) and trigonal Se.", "The gap in r²SCAN+rVV10 is typically 20 to 30% too narrow, by our tests."], "structure": {"cell": {"a": 9.922, "b": 11.916, "c": 9.902}, "sites": [["Cs", "4c", 0.1582, 0.25, 0.0981], ["Cs", "8d", 0.0336, 0.5381, 0.2967], ["P", "4c", 0.2246, 0.25, 0.5243], ["Se", "4c", 0.0182, 0.25, 0.4374], ["Se", "4c", 0.2158, 0.25, 0.7468], ["Se", "8d", 0.1703, 0.5967, 0.9561]], "relaxed_in": "r²SCAN+rVV10", "before_relaxation": {"source": "a calculated one from the Materials Project", "space_group": "Pnma", "cell": {"a": 10.074, "b": 12.13, "c": 10.031}, "sites": [["Cs", "4c", 0.1567, 0.25, 0.0952], ["Cs", "8d", 0.0352, 0.5401, 0.2954], ["P", "4c", 0.2244, 0.25, 0.522], ["Se", "4c", 0.0214, 0.25, 0.4361], ["Se", "4c", 0.2152, 0.25, 0.7418], ["Se", "8d", 0.1718, 0.5995, 0.9548]]}}, "values": {"formation_energy_eV_per_atom": -1.103, "energy_above_hull_meV_per_atom": 0, "cohesive_energy_eV_per_atom": 3.19, "band_gap_eV": 2.38, "gap_is_direct": true, "least_direct_gap_eV": 2.38, "density_g_per_cm3": 4.23, "volume_Å3_per_atom": 36.58, "magnetic_order": "none", "dimensions_of_bonding": 3, "is_polar": false, "nearest_neighbours_Å": {"P–Se": 2.2, "Cs–Se": 3.53}, "neighbours": {"Cs1": "9 Se (5 at 3.53 to 3.78 and 4 at 4.34 to 4.37 Å) and 2 Cs at 4.15 Å", "Cs2": "8 Se (7 at 3.56 to 3.71 and 1 at 4.41 Å) and 2 Cs at 4.15 and 4.18 Å", "P": "4 Se (1 at 2.20, 2 at 2.21 and 1 at 2.22 Å)", "Se1": "1 P at 2.22 Å and 6 Cs at 3.59 to 3.71 Å", "Se2": "1 P at 2.20 Å and 5 Cs (1 at 3.53, 2 at 3.56 and 2 at 3.58 Å)", "Se3": "1 P at 2.21 Å and 7 Cs (4 at 3.60 to 3.78 and 3 at 4.34 to 4.41 Å)"}, "shortest_distances_of_other_pairs_Å": {"Cs–P": 4.01}, "lowest_mixture_of_other_formulas": [{"formula": "Cs4P2Se6", "space_group": "P2_1/c", "share_of_atoms": 0.75, "formation_energy_eV_per_atom": -1.017, "structure_is_from": "OQMD"}, {"formula": "Cs2Se2", "space_group": "Pbam", "share_of_atoms": 0.25, "formation_energy_eV_per_atom": -1.179, "structure_is_by_analogy": true}], "energy_above_that_mixture_meV_per_atom": -46}, "notes_on_the_results": {"notes": ["Learned potentials relaxed some other structures of this formula and put them higher, and DFT didn't calculate them. The nearest is in space group I-43m, and is estimated to lie about 80 meV per atom higher.", "The relaxed crystal is itself among the listed phases, one from the Materials Project, and the Materials Project or the COD lists a sample in its space group.", "No moments survive from a start with parallel spins.", "The band gap is direct, at Γ. The valence bands are as high at the zone-boundary point k = (0, 0.5, 0.5), to within 0.01 eV. Here k is in the reciprocal axes of the conventional cell."], "on_the_method": {"known_error": "On compounds with a large volume per atom in our tests, it missed measured formation enthalpies by 0.06 eV per atom and volumes by 1.7% on average. Its competing phases and elements may have used any of our builds. Put on one zero, their energies agreed within 0.13 meV per atom in nine of ten, but about one magnetic run in fifty ended in another state."}}, "run_times": {"relaxation_and_ground_state": ["The learned potential PET-MAD, first guess at the structure, which DFT may not use (32 atoms): 11 s on 4 vCPUs (Intel Xeon).", "r²SCAN+rVV10 single point (32 atoms, 8 k-points, spin-polarised): 17 s on 16 vCPUs (AMD EPYC).", "r²SCAN+rVV10 relaxation, 2 runs (32 atoms): 24 s (36 k-points, 2 steps) and 26 s (8 k-points, 7 steps) on 16 vCPUs (AMD EPYC).", "r²SCAN+rVV10 single point with band energies, 2 runs (32 atoms, 8 k-points): 24 s (bands at 18 k-points) and 35 s (bands at 46 k-points) on 16 vCPUs (AMD EPYC).", "Together these used 34 vCPU-minutes."]}}